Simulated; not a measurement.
{"formula": "CdSiN2", "space_group": "Pna2_1", "property": "relaxed structure and formation energy", "method": {"name": "r²SCAN", "program": "dft", "known_error": "On compounds other than oxides and halides in our tests, it missed measured formation enthalpies by 0.06 eV per atom and volumes by 1.6% on average. Its competing phases and elements may have used any of our builds. Put on one zero, their energies agreed within 0.13 meV per atom in nine of ten, but about one magnetic run in fifty ended in another state."}, "notes": ["A learned potential took the relaxation's first steps, and DFT finished it. No distortion of lower symmetry was looked for, except any that an order of spins or orbitals brings, so the crystal may be unstable against one.", "The hull is built from a list of measured and predicted phases of these elements, in the same method. Most of those were relaxed by a learned potential and then loosely by DFT, which in a few left the potential's cell as it was.", "A label such as N1 counts that element's sites, in the structure's order.", "The formation energy is relative to hcp Cd, diamond Si and N₂ molecules.", "The relaxed crystal is itself among the listed phases, one from the Materials Project.", "The gap in r²SCAN is typically 20 to 30% too narrow, by our tests."], "values": {"formation_energy_eV_per_atom": -0.734, "energy_above_hull_meV_per_atom": 17, "cohesive_energy_eV_per_atom": 4.56, "band_gap_eV": 1.99, "gap_is_direct": false, "least_direct_gap_eV": 2.51, "density_g_per_cm3": 5.9, "volume_Å3_per_atom": 11.85, "magnetic_order": "none", "dimensions_of_bonding": 3, "is_polar": true, "nearest_neighbours_Å": {"Si–N": 1.74, "Cd–N": 2.26}, "neighbours": {"Cd": "4 N (1 at 2.26 and 3 at 2.28 Å), 8 Si at 3.11 to 3.36 Å and 4 Cd (2 at 3.18 and 2 at 3.21 Å) [CdN₄ tetrahedron, angles 102 to 125°; 1 more N at 3.03 Å]", "Si": "4 N (1 at 1.74, 2 at 1.75 and 1 at 1.76 Å) [SiN₄ tetrahedron]", "N1": "2 Si at 1.74 and 1.75 Å (132° apart) and 2 Cd at 2.26 and 2.28 Å", "N2": "2 Si at 1.75 and 1.76 Å (129° apart) and 2 Cd at 2.28 Å"}, "shortest_distances_of_other_pairs_Å": {"Si–Si": 3.17}, "lowest_mixture_of_other_formulas": [{"formula": "Si3N4", "space_group": "P6_3/m", "share_of_atoms": 0.583, "formation_energy_eV_per_atom": -1.283, "structure_is_from": "the Materials Project"}, {"formula": "Cd", "share_of_atoms": 0.25}, {"formula": "N2", "space_group": "Pa-3", "share_of_atoms": 0.167, "formation_energy_eV_per_atom": -0.016, "structure_is_from": "the Materials Project"}], "energy_above_that_mixture_meV_per_atom": 17}, "structure": {"cell": {"a": 5.379, "b": 6.714, "c": 5.25}, "sites": [["Cd", "4a", 0.0756, 0.1241, 0], ["Si", "4a", 0.0628, 0.6248, 0.0036], ["N", "4a", 0.0375, 0.5801, 0.3303], ["N", "4a", 0.1244, 0.1696, 0.4274]], "relaxed_in": "r²SCAN", "before_relaxation": {"source": "a calculated one from the Alexandria database", "space_group": "Pna2_1", "cell": {"a": 5.434, "b": 6.768, "c": 5.303}, "sites": [["Cd", "4a", 0.0765, 0.1242, 0], ["Si", "4a", 0.0623, 0.6248, 0.0028], ["N", "4a", 0.0374, 0.5796, 0.3288], ["N", "4a", 0.1255, 0.1701, 0.4271]]}}, "notes_on_the_results": {"notes": ["Through its 4 N, Cd shares corners with 4 Cd (Cd–N–Cd 89 to 90°) and 8 Si. Through its 4 N, Si shares corners with 8 Cd and 4 Si (Si–N–Si 129 to 132°).", "Learned potentials relaxed some other structures of this formula and put them higher, and DFT didn't calculate them, so one may still be lower. The nearest are in space groups I-42d and Pbca, and are estimated to lie about 10 and 60 meV per atom higher.", "No moments survive from a start with parallel spins.", "The band gap is indirect, from the zone-boundary point k = (0, 0.5, 0.5) to Γ. The least direct gap lies at Γ. Here k is in the reciprocal axes of the conventional cell."]}, "run_times": {"relaxation_and_ground_state": ["The learned potential PET-MAD, first guess at the structure, which DFT may not use (16 atoms): 12 s on 4 vCPUs (Intel Xeon).", "r²SCAN single point, 2 runs (16 atoms): 15 s (54 k-points, spin-polarised) and 26 s (200 k-points) on 4 vCPUs (Intel Xeon).", "r²SCAN relaxation (16 atoms, 54 k-points, 4 steps): 15 s on 4 vCPUs (Intel Xeon).", "r²SCAN single point with band energies, 2 runs (16 atoms, 54 k-points): 11 s (bands at 8 k-points) and 21 s (bands at 64 k-points) on 4 vCPUs (Intel Xeon 6975P-C).", "Together these used 6.7 vCPU-minutes."]}}